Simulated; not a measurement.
{"formula": "Ba3MgIn", "space_group": "Cmcm", "property": "Bader charges", "method": {"name": "r²SCAN, with Bader's analysis of the density", "program": "our DFT code", "known_error": "In our tests on over 100 crystals, our DFT code's and VASP's mean charges of an element differed by 0.01 e in the median, and by about 0.3 e at most, in perchlorates, where our DFT code's match a calculation with all the electrons."}, "notes": ["Sites are numbered by element in the order of the structure's list, and are given only where an element's atoms differ by 0.05 e or more.", "A Bader charge is not an oxidation state: in a salt it's usually smaller, and in an alloy it also counts how the atoms share the space.", "Our own script averages the atoms' charges, and gives any maximum of the density on a bond between two like atoms of a non-metal or metalloid to those atoms.", "Electrons between the atoms, as in an electride, count as an atom's unless the density has a maximum there."], "values": {"mean_charges_e": {"Ba": 0.87, "Mg": -0.86, "In": -1.76}, "charges_of_unlike_sites_e": {"Ba1": 0.79, "Ba2": 1.02, "Ba3": 0.79}, "mean_basin_volumes_Å3": {"Ba": 40.3, "Mg": 46.5, "In": 57.6}}, "structure": {"cell": {"a": 6.123, "b": 24.009, "c": 6.12}, "sites": [["Ba", "4c", 0, 0.076, 0.25], ["Ba", "4c", 0, 0.2495, 0.25], ["Ba", "4c", 0, 0.4228, 0.25], ["Mg", "4c", 0, 0.6619, 0.25], ["In", "4c", 0, 0.8402, 0.25]], "relaxed_in": "r²SCAN", "starting_structure": "a calculated one from the Alexandria database"}, "ground_state": {"method": "r²SCAN", "program": "our DFT code", "energy_above_hull_meV_per_atom": 38, "magnetic_order": "none"}, "run_times": {"this_property": ["Our DFT code, r²SCAN single point with Bader charges (10 atoms, 196 k-points): 29 s on 4 vCPUs (AMD EPYC)."]}}